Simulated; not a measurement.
{"formula": "Sr4CoO6", "space_group": "R-3c", "property": "orbital make-up of the electronic states", "method": {"name": "r²SCAN+U (U = 2.3 eV on Co), with Löwdin's projections of the states", "program": "our DFT code", "known_error": "In our tests on eleven compounds of Cr to Ni, VASP's U, which acts on other orbitals than our DFT code's, gave the d states 1 to 9 points more of the valence edge, in one made the lowest empty state another band's, and moved the d states' centre up by up to 0.4 eV and the anion's p down by up to 0.6 in the five where those were compared, while another choice of orbitals often changes a share by 10 to 60% of itself."}, "notes": ["Our DFT code projects the states on free atoms' orbitals, made orthogonal by Löwdin's method, and our own script averages over energy, so counts and shares are approximate.", "A shell's centre is the mean energy of the middle 80% of its filled states, over all its element's atoms, and its marks are the means around their 10% and 90% points. Its count includes its share of the bonds, so a formally empty shell has one too.", "What a shell has below the lowest energy that is counted, as in the 2s bands of N, O and F, is left out, so its count can be short.", "Energies are from the valence-band top, and states are counted down to −12 eV. A shell may have gaps between its marks, so its centre is a mean and needn't be a level. Weight in a distant band can pull a mark far out, and the centre too.", "The U lowers the filled states of the shell that it acts on and raises the empty ones, so these figures depend on its size.", "The shares of the highest filled and the lowest empty state are means over any states that are degenerate with them. Those within 0.3 eV can differ, since a flatter band nearby can outweigh that state.", "The rest of the states lies in shells that aren't named, such as most elements' outer s, or in no orbital, as between the atoms. Most metals' empty p shells aren't projected on, so their neighbours' counts and shares take in part of that weight.", "The empty d shell of Sr is projected on for the shares, and not for the counts.", "The d shell of Sr is wide enough to take in part of the neighbours' states, so its weight in the filled states can be too high.", "The remaining notes are on the crystal's structure and ground state.", "In our tests on oxides, the gap in r²SCAN with a U missed measured ones by 0.5 eV on average, and was about as often too wide as too narrow.", "r²SCAN+U can choose the wrong magnetic order, or give one to a crystal that really has none."], "caution": "The crystal's structure or ground state is in some doubt; see the notes after the results.", "values": {"filled_shells": {"Co 3d": {"electrons_per_atom": 7.0, "centre_eV": -3.4, "lower_mark_eV": -5.0, "upper_mark_eV": -0.7}, "O 2p": {"electrons_per_atom": 5.2, "centre_eV": -1.69, "lower_mark_eV": -3.7, "upper_mark_eV": -0.5}}, "shares_within_0.3_eV_of_the_valence_band_top_percent": {"O 2p": 75, "Co 3d": 20, "Sr 4d": 3, "the rest": 3}, "shares_within_0.3_eV_of_the_conduction_band_bottom_percent": {"O 2p": 49, "Co 3d": 40, "Sr 4d": 6, "the rest": 5}, "shares_of_the_highest_filled_state_percent": {"O 2p": 69, "Co 3d": 26, "Sr 4d": 1, "the rest": 3}, "shares_of_the_lowest_empty_state_percent": {"O 2p": 45, "Co 3d": 42, "Sr 4d": 7, "the rest": 5}, "other_spins_edge_below_the_valence_band_top_eV": 0.22, "other_spins_edge_above_the_conduction_band_bottom_eV": 0.31, "top_and_bottom_have_opposite_spins": true}, "structure": {"cell": {"a": 9.593, "c": 11.82}, "sites": [["Sr", "6a", 0, 0, 0.25], ["Sr", "18e", 0.3703, 0, 0.25], ["Co", "6b", 0, 0, 0], ["O", "36f", 0.0244, 0.1777, 0.4048]], "relaxed_in": "r²SCAN+U (U = 2.3 eV on Co)", "starting_structure": "a guess, made by putting other elements into another crystal's structure, and relaxing or resizing it with learned potentials"}, "ground_state": {"method": "r²SCAN+U", "program": "our DFT code", "energy_above_hull_meV_per_atom": 20, "magnetic_order": "ferromagnetic", "kind_of_order_is_decided_in_this_method": false}, "notes_on_the_results": {"notes": ["The remaining notes are on the crystal's structure and ground state.", "The magnetic order is undecided, since the lowest states are too close to rank with confidence.", "The gap depends on the order: in r²SCAN+U and on the same k-points, another state, with opposed spins and no net moment, has a gap that is 0.12 eV wider.", "The electrons with a U may settle in several states, and this is the lowest that a search found in this cell."]}, "run_times": {"this_property": ["Our DFT code, r²SCAN+U single point with density of states, 2 runs (22 atoms, 4×4×4 k-mesh, 8×8×8 k-mesh for the density of states, spin-polarised): 1.8 to 1.9 min each on 16 vCPUs (AMD EPYC).", "Of these, the runs added for the analysis of the shells (methods run: r²SCAN+U) used 30 vCPU-minutes.", "Of these, the runs added for the analysis of the band edges (methods run: r²SCAN+U) used 29 vCPU-minutes.", "A calculation may also rest on runs that weren't added for it."]}}